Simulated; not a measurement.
{"formula": "Sc2MnGa5", "space_group": "I4/mmm", "property": "plasma frequency and Fermi velocity", "method": {"name": "r²SCAN", "program": "The DFT code and BoltzTraP2 26.3.1", "known_error": "In our tests on 28 metals, its plasma frequencies missed the measured ones by 13% in the median and were mostly too high, most of all in the magnets Fe and FeSn, at 1.7 and 2.6 times the measured."}, "notes": ["BoltzTraP2 interpolated the bands from 2304 irreducible k-points. The sums over the Fermi surface are at 300 K, without spin–orbit coupling, averaged over magnetic domains. The plasma frequency is Drude's, unscreened. All electrons are taken to have one mean free path λ, which isn't calculated. Correlations that make electrons heavier are left out.", "These are the figures of the magnetic order that is given, and can change much with that order.", "The remaining notes are on the crystal's structure and ground state.", "r²SCAN can give a metal moments that are too large, or that the real one lacks, and can choose the wrong order."], "structure": {"cell": {"a": 5.793, "c": 8.035}, "sites": [["Sc", "4c", 0, 0.5, 0], ["Mn", "2a", 0, 0, 0], ["Ga", "2b", 0, 0, 0.5], ["Ga", "8f", 0.25, 0.25, 0.25]], "relaxed_in": "r²SCAN", "starting_structure": "a calculated one from the Alexandria database"}, "values": {"plasma_frequency_eV": 3.79, "rms_fermi_velocity_1e5_m_per_s": 4.91, "resistivity_times_mean_free_path_1e-16_ohm_m2": 18.1, "lowest_plasma_frequency_eV": 3.75, "highest_plasma_frequency_eV": 3.82, "resistivity_times_mean_free_path_along_best_axis_1e-16_ohm_m2": 17.7, "resistivity_times_mean_free_path_along_worst_axis_1e-16_ohm_m2": 19.0}, "ground_state": {"method": "r²SCAN", "program": "dft", "energy_above_hull_meV_per_atom": 50, "magnetic_order": "antiferromagnetic"}, "notes_on_the_results": {"notes": ["The plasma frequency is 3.82 eV in the ab plane and 3.75 along c, with a root mean square of 3.79. On their own k-mesh, these sums have 0.38 states per eV and atom at the Fermi level.", "The resistivity times λ is 17.7 × 10⁻¹⁶ Ω m² in the ab plane and 19.0 along c, with a harmonic mean of 18.1."]}, "run_times": {"this_property": ["r²SCAN single point with band energies, 12 runs (16 atoms, 360 k-points, spin-polarised): from 37 s (bands at 55 k-points) to 3.9 min (bands at 768 k-points) on 16 vCPUs, summing to 20 min.", "BoltzTraP2, band interpolation and Boltzmann transport, 5 runs (16 atoms, 16 bands): from 2 s (55 irreducible k-points) to 20 s (2,304 irreducible k-points) on 4 vCPUs (AMD EPYC), summing to 37 s.", "Together these used 5.2 vCPU-hours."]}}